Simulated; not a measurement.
{"formula": "Ca2In5Sn", "space_group": "Pbam", "property": "Mössbauer parameters", "of": {"nucleus": "119Sn"}, "method": {"name": "r²SCAN", "program": "dft", "known_error": "In our tests its isomer shifts missed 27 measured ones by 0.12 mm/s on average, and its splittings were typically a quarter off, and too large for tin(II)."}, "notes": ["The parameters are for atoms at rest. Velocities are for the γ ray of 23.87 keV. The splitting has the sign of eQVzz, for the excited level's tabulated quadrupole moment Q of −132 mb (Stone, IAEA, INDC(NDS)-0833, 2021).", "The isomer shift is against CaSnO₃ or SnO₂, from the density at the nucleus by a straight line that is fitted to the measured shifts of 27 sites. How well it ranks similar crystals hasn't been tested.", "Spin–orbit coupling is left out, which can move the gradients at and beside In and Sn. In our tests it moved some heavy elements' by next to nothing, and Bi's in Bi₂Se₃ by over half.", "The remaining notes are on the crystal's structure and ground state.", "r²SCAN puts grey tin, the reference for Sn, about 0.1 eV per atom too far below white tin, the metal (against the real difference in Mehl et al., arXiv:2010.07168). So a metal's formation energy can be about 0.1 eV too high for each Sn atom, as our fit to measured intermetallics also finds, with a wide scatter. That changes its energy above the hull only where elemental Sn is a competing phase."], "values": {"sites": {"Sn": {"isomer_shift_mm_per_s": 2.41, "quadrupole_splitting_mm_per_s": -1.41, "Vzz_1e21_V_per_m2": 16.9, "asymmetry": 0.12, "Vzz_axis": "at 89° to its shortest bond (to Ca)"}}}, "structure": {"cell": {"a": 6.642, "b": 13.363, "c": 4.668}, "sites": [["Ca", "4g", 0.2395, 0.3783, 0], ["In", "2b", 0, 0, 0.5], ["In", "4g", 0.2383, 0.1287, 0], ["In", "4h", 0.0106, 0.7506, 0.5], ["Sn", "2d", 0, 0.5, 0.5]], "relaxed_in": "r²SCAN", "starting_structure": "a calculated one from the Alexandria database"}, "ground_state": {"method": "r²SCAN", "program": "dft", "energy_above_hull_meV_per_atom": 35, "magnetic_order": "none"}, "notes_on_the_results": {"notes": ["By Löwdin's projections, Sn's valence shell holds 1.46 s and 2.62 p electrons, of which the p orbital along the axis of Vzz holds 0.73 electrons, and the two across it 0.95 each on average. These counts move charge from anions to cations, so they compare only between sites with like neighbours, and to about 0.03 electron. In our tests such counts followed large changes of a gradient, but not always those of about 10%. In a few test crystals an s electron was worth about +3.6 mm/s of shift, and a p electron −0.4."]}, "run_times": {"this_property": ["r²SCAN single point with electric field gradients, 2 runs (16 atoms): 16 s (216 k-points) and 21 s (448 k-points) on 16 vCPUs (AMD EPYC).", "r²SCAN single point (16 atoms, 216 k-points): 23 s on 16 vCPUs (AMD EPYC).", "Together these used 16 vCPU-minutes."]}}